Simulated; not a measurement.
{"material": "amorphous Zn₄₈In₃₉Sn₁₃ oxide", "family": "amorphous oxide semiconductors", "design": {"base": "Zn", "second": "Sn", "second_percent": 13, "third": "In", "third_percent": 39, "fourth": null, "fourth_percent": 0}, "nominal_atomic_percent": {"In": 16.77, "O": 56.99, "Sn": 5.59, "Zn": 20.65}, "method": "One cell of this glass, which learned potentials quenched from the melt and DFT then relaxed. One cell's values scatter about the glass's. Springs kept the hot anions from pairing. So fast a quench leaves more disorder than a real glass has, and the composition may really crystallise or unmix. VASP then calculated the cells in r²SCAN+rVV10 at one k-point, without spin. A cell counts as relaxed if no force is over 0.15 eV/Å. A learned potential proposes how the ions follow a strain or a field, and directions in which it slides are pinned. That can leave one cell's modulus a fifth too high. The moduli are Voigt's averages, an upper bound. Neighbours are counted within 1.32 times the cation's usual distance to its three nearest anions, and their means are over the cations. The mean bond length averages each kind of bond's median. The formation energy is from the elements' crystals and molecules, whose runs had their own cutoff and k-meshes, with no correction. The electrons' responses are plain r²SCAN's. ε∞ is from our DFT code, by perturbation theory on a 3×3×3 mesh, with the cells as VASP had relaxed them. The ions' part of κ is VASP's, with Born charges from a finite field at one k-point. The spectrum is VASP's, of independent electrons on a 3×3×3 mesh, with the empty bands raised by HSE06's shift. Tauc's line is fitted where α is 30,000 to 200,000 per cm, and no gap is given where it ends well below the cells' lowest transitions. The index is at 633 nm, from our DFT code's ε∞, with that spectrum's dispersion.", "check_against_measurements": {"summary": "Against measurements on dense films and bulk glasses of oxides and oxynitrides, this method's mean error, and its root-mean-square error in a change, were: density 1% low and 5% (45 cases); Young's modulus 18% low and 21% (29 cases); index 1% high and 3% (34 cases); dielectric constant κ 3% low and 37% (76 cases); Tauc gap 13% low and 23% (31 cases, and 1 with no value). Over amorphous materials of all sorts, they were 1% high and 2% for 50 bond lengths, and 1% high and 13% for 53 coordination numbers. No formation energy or thermal conductivity was compared. Those cases had ε∞ from VASP's finite field at one k-point, so the index and κ with our DFT code's ε∞ haven't been compared with measurements.", "properties": {"density": {"bar": "met", "least_change_taken_as_resolved": "12%"}, "Young's modulus": {"bar": "missed, with an error in a change of 21% (23% among films), against a bar of 11% and 64% for predicting no change", "least_change_taken_as_resolved": "26%"}, "refractive index": {"bar": "missed, with an error in a change of 4.1% among films, against a bar of 3.5% and 19% for predicting no change", "least_change_taken_as_resolved": "7%"}, "dielectric constant κ": {"bar": "missed, with an error in a change of 37% (45% among films), against a bar of 15% and 90% for predicting no change", "least_change_taken_as_resolved": "57%"}, "mean bond length": {"bar": "missed, with an error in a change of 2.7% among films, against a bar of 2% and 22% for predicting no change", "least_change_taken_as_resolved": "4%"}, "mean coordination number": {"bar": "missed, with an error in a change of 13% (15% among films), against a bar of 10% and 69% for predicting no change", "least_change_taken_as_resolved": "17%"}}}, "atoms_in_the_cell": {"In": 16, "O": 57, "Sn": 6, "Zn": 21}, "density_g_per_cm3": 6.476, "youngs_modulus_gpa": 109.36, "mean_coordination": 5.047, "mean_bond_length_angstrom": 2.075, "formation_energy_ev_per_atom": -1.706, "static_dielectric_constant": 14.587, "refractive_index": 2.181, "bulk_modulus_gpa": 112.57, "shear_modulus_gpa": 40.864, "electronic_dielectric_constant": 4.455, "hse06_gap_between_levels_at_gamma_ev": 2.212, "failures": [], "structure_from_the_learned_potential": {"cubic_cell_side_angstrom": 10.759, "positions_angstrom": {"In": [[7.095, 1.039, 7.547], [10.304, 2.766, 9.34], [7.582, 4.241, 2.509], [2.434, 7.608, 1.197], [5.579, 8.454, 2.023], [1.458, 10.577, 8.955], [7.664, 7.216, 5.205], [3.428, 8.017, 9.158], [1.53, 5.3, 8.693], [9.992, 2.007, 1.792], [1.72, 2.047, 6.619], [9.111, 5.9, 7.976], [7.152, 3.262, 10.149], [2.171, 4.897, 3.553], [10.477, 6.956, 3.196], [3.973, 2.565, 9.004]], "O": [[0.544, 5.716, 4.734], [7.511, 8.342, 1.266], [3.092, 6.263, 5.159], [3.564, 8.41, 2.794], [8.451, 1.793, 9.103], [4.932, 9.382, 8.553], [9.171, 5.637, 2.268], [4.266, 9.337, 5.303], [7.002, 9.888, 6.477], [8.575, 5.419, 5.808], [6.472, 2.631, 1.348], [7.938, 2.274, 6.103], [2.565, 3.689, 7.781], [9.143, 3.432, 0.39], [9.927, 0.235, 3.456], [10.452, 4.271, 7.821], [1.752, 6.996, 10.049], [2.296, 9.069, 7.702], [3.583, 4.524, 1.851], [7.543, 9.997, 9.05], [0.187, 2.705, 5.331], [6.52, 7.023, 9.288], [3.001, 3.403, 4.984], [4.381, 7.349, 0.413], [10.45, 8.715, 1.77], [8.799, 2.706, 3.341], [9.748, 0.001, 6.149], [0.891, 4.179, 10.365], [6.858, 10.222, 3.268], [3.374, 2.068, 0.242], [3.694, 6.174, 8.128], [5.965, 6.985, 6.634], [8.443, 0.373, 1.182], [4.341, 1.711, 3.258], [5.328, 1.185, 6.023], [5.246, 10.368, 0.969], [9.478, 6.436, 10.024], [3.094, 0.977, 7.983], [0.454, 6.812, 7.625], [2.342, 9.599, 10.712], [6.78, 5.225, 0.824], [5.038, 4.264, 9.743], [1.189, 8.487, 4.561], [6.126, 7.371, 3.815], [7.452, 4.548, 8.33], [8.524, 7.832, 7.217], [9.088, 8.314, 4.112], [1.144, 3.036, 2.531], [5.264, 4.057, 6.708], [0.452, 1.396, 8.123], [6.287, 4.038, 4.188], [5.837, 1.619, 9.164], [10.324, 9.577, 9.211], [2.151, 0.057, 2.46], [0.185, 1.017, 0.194], [1.281, 6.158, 2.066], [2.13, 0.572, 5.118]], "Sn": [[4.939, 2.75, 4.883], [8.663, 9.531, 2.426], [2.707, 9.71, 4.074], [6.672, 8.505, 7.93], [9.365, 1.581, 4.93], [5.644, 5.505, 8.221]], "Zn": [[9.038, 0.118, 10.105], [3.816, 10.226, 7.018], [5.833, 10.557, 9.941], [0.745, 10.199, 1.191], [4.656, 7.327, 5.034], [10.334, 4.463, 5.795], [6.578, 0.816, 1.892], [7.223, 4.07, 6.047], [3.419, 0.229, 0.942], [4.594, 2.851, 1.687], [10.496, 9.633, 4.865], [0.062, 7.773, 9.487], [9.347, 9.59, 7.552], [10.197, 5.154, 0.666], [4.862, 5.464, 0.635], [2.226, 1.8, 3.545], [5.959, 10.382, 4.938], [2.094, 3.441, 0.878], [1.45, 7.129, 6.003], [3.443, 4.869, 6.436], [7.765, 6.782, 0.176]]}}, "structure_relaxed_by_dft": {"cubic_cell_side_angstrom": 10.742, "positions_angstrom": {"In": [[7.083, 1.032, 7.536], [10.289, 2.758, 9.327], [7.571, 4.243, 2.509], [2.429, 7.591, 1.2], [5.572, 8.437, 2.016], [1.459, 10.564, 8.932], [7.657, 7.217, 5.193], [3.415, 8.012, 9.141], [1.526, 5.299, 8.679], [9.985, 2.006, 1.792], [1.712, 2.047, 6.606], [9.098, 5.89, 7.957], [7.14, 3.259, 10.136], [2.162, 4.891, 3.547], [10.463, 6.952, 3.199], [3.968, 2.566, 8.988]], "O": [[0.548, 5.714, 4.73], [7.51, 8.327, 1.271], [3.088, 6.245, 5.133], [3.558, 8.401, 2.783], [8.436, 1.788, 9.086], [4.922, 9.365, 8.537], [9.148, 5.644, 2.274], [4.263, 9.316, 5.29], [6.982, 9.866, 6.471], [8.56, 5.416, 5.793], [6.462, 2.633, 1.347], [7.903, 2.264, 6.081], [2.552, 3.682, 7.768], [9.13, 3.429, 0.394], [9.928, 0.236, 3.446], [10.438, 4.259, 7.806], [1.752, 6.982, 10.04], [2.286, 9.05, 7.667], [3.579, 4.521, 1.868], [7.533, 9.971, 9.043], [0.18, 2.691, 5.309], [6.513, 7.002, 9.277], [2.98, 3.381, 4.969], [4.38, 7.339, 0.414], [10.442, 8.695, 1.753], [8.77, 2.698, 3.33], [9.71, 0.002, 6.141], [0.895, 4.171, 10.342], [6.869, 10.218, 3.267], [3.381, 2.071, 0.245], [3.681, 6.164, 8.115], [5.955, 6.969, 6.623], [8.445, 0.38, 1.18], [4.344, 1.682, 3.261], [5.313, 1.17, 6.025], [5.243, 10.344, 0.98], [9.468, 6.415, 10.008], [3.088, 0.976, 7.976], [0.445, 6.808, 7.62], [2.351, 9.586, 10.679], [6.77, 5.209, 0.818], [5.027, 4.26, 9.731], [1.191, 8.468, 4.536], [6.123, 7.352, 3.795], [7.438, 4.534, 8.308], [8.511, 7.817, 7.205], [9.079, 8.313, 4.109], [1.131, 3.045, 2.527], [5.237, 4.038, 6.701], [0.441, 1.389, 8.097], [6.268, 4.023, 4.182], [5.824, 1.618, 9.149], [10.316, 9.568, 9.213], [2.146, 0.062, 2.453], [0.21, 1.035, 0.183], [1.269, 6.14, 2.055], [2.115, 0.562, 5.117]], "Sn": [[4.923, 2.736, 4.883], [8.661, 9.521, 2.422], [2.71, 9.699, 4.063], [6.663, 8.485, 7.924], [9.336, 1.576, 4.916], [5.63, 5.495, 8.206]], "Zn": [[9.026, 0.119, 10.089], [3.821, 10.22, 6.996], [5.816, 10.539, 9.93], [0.753, 10.185, 1.172], [4.65, 7.309, 5.022], [10.318, 4.453, 5.777], [6.574, 0.826, 1.894], [7.208, 4.069, 6.046], [3.418, 0.236, 0.941], [4.589, 2.846, 1.7], [10.494, 9.628, 4.866], [0.056, 7.762, 9.498], [9.341, 9.569, 7.551], [10.199, 5.147, 0.678], [4.853, 5.455, 0.637], [2.204, 1.799, 3.545], [5.953, 10.364, 4.921], [2.092, 3.433, 0.872], [1.455, 7.143, 6.009], [3.42, 4.865, 6.423], [7.764, 6.766, 0.188]]}}, "run_times": ["r²SCAN response to a field in our DFT code, 4 runs (98 to 102 atoms): 28 to 35 s each on one H100."]}